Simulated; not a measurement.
{"formula": "HfZr2IrAu2Al3", "space_group": "Amm2", "property": "Mössbauer parameters", "of": {"nucleus": "197Au"}, "method": {"name": "r²SCAN", "program": "dft", "known_error": "Those of linear gold(I) were 11 to 38% too small, and those of square-planar gold(III) up to 1.9 mm/s off, most of all where the measured one is near zero."}, "notes": ["Spin–orbit coupling is left out, which can move the gradients at and beside Hf, Ir and Au. In our tests it moved some heavy elements' by next to nothing, and Bi's in Bi₂Se₃ by over half.", "The line was fitted to shifts from −1.47 to +2.45 mm/s, so one outside that range may be further off."], "values": {"sites": {"Au": {"isomer_shift_mm_per_s": null, "quadrupole_splitting_mm_per_s": -1.07, "Vzz_1e21_V_per_m2": -9.94, "asymmetry": 0.28, "Vzz_axis": "along a"}}}, "structure": {"cell": {"a": 4.117, "b": 11.634, "c": 6.768}, "sites": [["Hf", "2a", 0, 0, 0], ["Zr", "4d", 0, 0.2045, 0.3894], ["Ir", "2a", 0, 0, 0.5978], ["Au", "4e", 0.5, 0.1648, 0.093], ["Al", "2b", 0.5, 0, 0.3549], ["Al", "4e", 0.5, 0.1205, 0.7135]], "relaxed_in": "r²SCAN", "starting_structure": "a calculated one from the Open Quantum Materials Database"}, "ground_state": {"method": "r²SCAN", "program": "dft", "energy_above_hull_meV_per_atom": 0, "magnetic_order": "none"}, "notes_on_the_results": {"notes": ["The parameters are for atoms at rest. Velocities are for the γ ray of 77.3 keV. The splitting has the sign of eQVzz, for the ground level's tabulated quadrupole moment Q of +547 mb (Stone, IAEA, INDC(NDS)-0833, 2021).", "At Au the isomer shift comes out as +6.04 mm/s.", "By Löwdin's projections in the DFT code, Au's d orbitals hold 9.44 electrons, and dxy + dx²−y² − (dxz + dyz)/2 − dz² is +0.01, with z along the axis of Vzz. These counts move charge from anions to cations, so they compare only between sites with like neighbours, and to about 0.03 electron. A positive imbalance makes Vzz more positive, but uneven p orbitals, which aren't counted, often outweigh it.", "The isomer shift is against a source in Pt, from the density at the nucleus by a straight line that is fitted to the measured shifts of 12 sites. It misses those by nearly a fifth of their range, so the shift isn't given as a value."]}, "run_times": {"this_property": ["r²SCAN single point with electric field gradients (9 atoms, 2,448 k-points): 2.3 min on 4 vCPUs (Intel Xeon).", "r²SCAN single point with electric field gradients on a coarser k-mesh as a check (9 atoms, 1,152 k-points): 2.0 min on 4 vCPUs (Intel Xeon).", "r²SCAN single point (9 atoms, 540 k-points): 56 s on 4 vCPUs (AMD EPYC).", "Together these used 21 vCPU-minutes."]}}